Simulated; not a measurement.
{"formula": "Ca3Ta2O8", "space_group": "Cmce", "property": "effective masses", "method": {"name": "r²SCAN without spin–orbit coupling or phonons, as the bare bands' conductivity masses, averaged over each edge's carriers at 300 K", "program": "The DFT code and BoltzTraP2 26.3.1", "known_error": "We have no test on bands as narrow as its holes', whose masses depend strongly on the functional, and whose real carriers often hop as small polarons, while in our tests the electrons' masses of 12 semiconductors were 8% off HSE06's."}, "notes": ["A carrier's mass is the harmonic mean over directions.", "The distance to the next band is the least at one k-point, among the states within 0.1 eV of the edge.", "The remaining notes are on the crystal's structure and ground state.", "In a wide-gap oxide of Ti, V, Nb, Ta, Mo or W, the gap in r²SCAN is typically 0 to 15% below the measured edge of absorption, by our tests."], "caution": "The crystal's structure or ground state is in some doubt; see the notes after the results.", "structure": {"cell": {"a": 6.791, "b": 12.611, "c": 9.216}, "sites": [["Ca", "4a", 0, 0, 0], ["Ca", "8e", 0.25, 0.142, 0.25], ["Ta", "8f", 0, 0.1148, 0.6179], ["O", "8f", 0, 0.0024, 0.252], ["O", "8f", 0, 0.2406, 0.7211], ["O", "16g", 0.2209, 0.114, 0.5015]], "relaxed_in": "r²SCAN", "starting_structure": "a calculated one from the Alexandria database"}, "values": {"electron_mass_mₑ": 0.54, "electron_masses_by_direction_mₑ": {"along a": 0.5, "along b": 0.53, "along c": 0.61}, "electron_density_of_states_mass_mₑ": 0.53, "effective_density_of_conduction_states_at_300_K_per_cm3": 9.7e+18, "conduction_bottom_at": "Γ", "distance_to_the_next_conduction_band_eV": 0.3, "hole_mass_mₑ": 5.1, "hole_masses_by_direction_mₑ": {"along b": 3.0, "along c": 7.5, "along a": 8.2}, "hole_density_of_states_mass_mₑ": 5.1, "effective_density_of_valence_states_at_300_K_per_cm3": 2.9e+20, "valence_top_at": "Γ", "distance_to_the_next_valence_band_eV": 0.0}, "ground_state": {"method": "r²SCAN", "program": "dft", "energy_above_hull_meV_per_atom": 95, "magnetic_order": "none"}, "notes_on_the_results": {"notes": ["The remaining notes are on the crystal's structure and ground state.", "Another structure of this formula, one from the Materials Project in space group I4_1/a, lies 70 meV per atom below the crystal."]}, "run_times": {"this_property": ["r²SCAN single point with band energies, 5 runs (26 atoms, 24 k-points): from 13 s (bands at 34 k-points) to 52 s (bands at 320 k-points) on 16 vCPUs (AMD EPYC), summing to 2.6 min.", "BoltzTraP2, band interpolation and Boltzmann transport (26 atoms, 9 bands, 324 irreducible k-points): 3 s on 4 vCPUs (AMD EPYC).", "Together these used 42 vCPU-minutes."]}}